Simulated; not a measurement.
{"formula": "K2BaP2O7", "space_group": "R32", "property": "effective masses", "method": {"name": "r²SCAN without spin–orbit coupling or phonons, as the bare bands' conductivity masses, averaged over each edge's carriers at 300 K", "program": "The DFT code and BoltzTraP2 26.3.1", "known_error": "We have no test on bands as narrow as its holes', whose masses depend strongly on the functional, and whose real carriers often hop as small polarons, while in our tests the electrons' masses of 12 semiconductors were 8% off HSE06's."}, "notes": ["A carrier's mass is the harmonic mean over directions.", "The distance to the next band is the least at one k-point, among the states within 0.1 eV of the edge.", "Coordinates of k are in the reciprocal axes of the conventional cell.", "The remaining notes are on the crystal's structure and ground state.", "The gap in r²SCAN is typically 20 to 30% too narrow, by our tests."], "values": {"electron_mass_mₑ": 0.54, "electron_masses_by_direction_mₑ": {"in the ab plane": 0.53, "along c": 0.55}, "electron_density_of_states_mass_mₑ": 0.53, "effective_density_of_conduction_states_at_300_K_per_cm3": 9.7e+18, "conduction_bottom_at": "Γ", "distance_to_the_next_conduction_band_eV": 1.87, "hole_mass_mₑ": 22, "hole_masses_by_direction_mₑ": {"in the ab plane": 20, "along c": 26}, "hole_density_of_states_mass_mₑ": 21, "effective_density_of_valence_states_at_300_K_per_cm3": 2.4e+21, "valence_top_at": "zone-boundary point k = (0, 0, 1.5)", "distance_to_the_next_valence_band_eV": 0.01}, "structure": {"cell": {"a": 5.672, "c": 22.648}, "sites": [["K", "6c", 0, 0, 0.1912], ["Ba", "3a", 0, 0, 0], ["P", "6c", 0, 0, 0.4288], ["O", "3b", 0, 0, 0.5], ["O", "18f", 0.04, 0.2779, 0.5872]], "relaxed_in": "r²SCAN", "starting_structure": "a calculated one from the Alexandria database"}, "ground_state": {"method": "r²SCAN", "program": "dft", "energy_above_hull_meV_per_atom": 71, "magnetic_order": "none"}, "run_times": {"this_property": ["r²SCAN single point with band energies, 3 runs (12 atoms, 49 k-points): from 13 s (bands at 1 k-point) to 35 s (bands at 64 k-points) on 4 vCPUs (Intel Xeon), summing to 75 s.", "r²SCAN single point with band energies, 3 runs (12 atoms, 49 k-points): from 21 s to 38 s (both of those: bands at 320 k-points) on 16 vCPUs (Intel Xeon), summing to 82 s.", "BoltzTraP2, band interpolation and Boltzmann transport (12 atoms, 5 bands, 221 irreducible k-points): 6 s on 4 vCPUs (AMD EPYC).", "Together these used 27 vCPU-minutes."]}}